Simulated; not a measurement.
{"formula": "Ta2Mn3Fe", "space_group": "R-3m", "property": "electric field gradients and quadrupole couplings", "method": {"name": "r²SCAN", "program": "dft", "known_error": "In our tests on 74 crystals, none a known magnet or with a U, 83 quadrupole couplings lay typically 10% from the measured ones, but small ones can be far off, and in four salts with nearly degenerate d orbitals Fe's Mössbauer splittings were mostly 1.6 to 3 times too large."}, "notes": ["The gradients are for atoms at rest. Vzz is the tensor's principal value of largest size. A coupling is the size of eQVzz/h, for the isotope's tabulated quadrupole moment Q (Stone, IAEA, INDC(NDS)-0833, 2021).", "Spin–orbit coupling is left out, which can move the gradients at and beside Ta. In our tests it moved some heavy elements' by next to nothing, and Bi's in Bi₂Se₃ by over half.", "The remaining notes are on the crystal's structure and ground state.", "r²SCAN puts the magnetic metals Cr, Fe and Co too low in energy beside many of their compounds, so one that has been made can seem unstable, most of all where that element is among its competing phases.", "r²SCAN can give a metal moments that are too large, or that the real one lacks, and can choose the wrong order."], "caution": "Some of these results are doubtful; see the notes after them.", "values": {"sites": {"Ta": {"Vzz_1e21_V_per_m2": -3.85, "asymmetry": 0.8, "isotope": "181Ta", "quadrupole_coupling_size_MHz": 295, "highest_NQR_line_MHz": 59.0}, "Mn": {"Vzz_1e21_V_per_m2": -1.66, "asymmetry": 0.08, "isotope": "55Mn", "quadrupole_coupling_size_MHz": 13.2, "highest_NQR_line_MHz": 3.96}, "Fe": {"Vzz_1e21_V_per_m2": -2.72, "asymmetry": 0.0}}}, "structure": {"cell": {"a": 4.875, "c": 11.889}, "sites": [["Ta", "6c", 0, 0, 0.3749], ["Mn", "9d", 0.5, 0, 0.5], ["Fe", "3a", 0, 0, 0]], "relaxed_in": "r²SCAN", "starting_structure": "a calculated one from the Alexandria database"}, "ground_state": {"method": "r²SCAN", "program": "dft", "energy_above_hull_meV_per_atom": 41, "magnetic_order": "antiferromagnetic", "kind_of_order_is_decided_in_this_method": false}, "notes_on_the_results": {"notes": ["Among the atoms of Mn, Vzz lies along 3 different directions.", "By Löwdin's projections, Mn's d orbitals hold 5.84 electrons, and dxy + dx²−y² − (dxz + dyz)/2 − dz² is −0.04, with z along the axis of Vzz. These counts move charge from anions to cations, so they compare only between sites with like neighbours, and to about 0.03 electron. A positive imbalance makes Vzz more positive, but uneven p orbitals, which aren't counted, often outweigh it.", "At Ta and Fe, a coarser mesh of k-points may change the gradient by up to a quarter, or by 0.04 × 10²¹ V/m² where it is small.", "The gradients are those of the magnetic state, whose order, uneven filling of the orbitals or slight distortion can give a site a gradient or an asymmetry that the structure's symmetry forbids. Where it makes a site's atoms differ, the largest is given. Vzz runs from −1.66 to −0.68 at Mn and from −3.85 to +0.45 at Ta. An NQR line leaves out the hyperfine field of that order, which would split it.", "The remaining notes are on the crystal's structure and ground state.", "Another structure of this formula, one built by analogy with a form of Nb₂Mn₃Fe, in space group P6_3/mmc, lies 17 meV per atom below the crystal.", "The magnetic order is undecided, since the lowest states are too close to rank with confidence.", "In its magnetic order, a distortion strains the crystal by up to 1.3% and shifts atoms by up to 0.05 Å, which is averaged out in the structure that is given."]}, "run_times": {"this_property": ["r²SCAN single point with electric field gradients, 2 runs (12 atoms, spin-polarised): 60 s (500 k-points) and 1.8 min (1,183 k-points) on 16 vCPUs (AMD EPYC).", "r²SCAN single point (12 atoms, 500 k-points, spin-polarised): 63 s on 16 vCPUs (AMD EPYC).", "Together these used 61 vCPU-minutes."]}}